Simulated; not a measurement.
{"formula": "Pt2Ge", "space_group": "P-62m", "property": "relaxed structure and ground state", "method": {"name": "r²SCANh", "program": "dft", "in_general": "The crystal is relaxed with density functional theory in a plane-wave PAW code, using r²SCANh, a hybrid of r²SCAN with a tenth of exact exchange, with spin. DFT starts from a learned potential's guess (PET-MAD or PET-OMat) where that lies near the starting structure, and from the starting structure too where the guess goes far. A few collinear magnetic orders are tried wherever a moment survives, and the relaxation keeps the starting symmetry unless such an order lowers it. All this is at 0 K, for perfectly ordered crystals, without zero-point energy, spin–orbit coupling, a Hubbard U or long-range dispersion forces. Here r²SCAN relaxes each crystal first and searches its magnetic orders. r²SCANh then relaxes it again on a coarser k-mesh, and its energy is corrected to the usual mesh by the change that r²SCAN shows between the two. That leaves an error of about 2 meV per atom in an insulator, and up to 20 in a metal. Where both functionals give a crystal no moments and a gap of over 0.15 eV, and r²SCAN shows that the coarser mesh displaces its structure, that is corrected in the same way."}, "notes": ["r²SCANh began from r²SCAN's result, and ran on a coarser k-mesh. Its energy is corrected to the usual mesh by the change that r²SCAN shows between the two, which in a metal leaves it uncertain by 5 to 20 meV per atom."], "values": {"volume_Å3_per_atom": 15.31, "density_g_per_cm3": 16.73, "formation_energy_eV_per_atom": -0.436, "band_gap_eV": 0.0, "magnetic_order": "none"}, "structure": {"cell": {"a": 6.685, "c": 3.561}, "sites": [["Pt", "3f", 0.3814, 0, 0], ["Pt", "3g", 0.7198, 0, 0.5], ["Ge", "1a", 0, 0, 0], ["Ge", "2d", "1/3", "2/3", 0.5]], "relaxed_in": "r²SCANh", "starting_structure": "a calculated one from the Materials Project", "before_relaxation": {"space_group": "P-62m", "cell": {"a": 6.744, "c": 3.541}, "sites": [["Pt", "3f", 0.3782, 0, 0], ["Pt", "3g", 0.7169, 0, 0.5], ["Ge", "1a", 0, 0, 0], ["Ge", "2d", "1/3", "2/3", 0.5]]}}, "notes_on_the_results": {"notes": ["Relaxed Pt₂Ge: space group P-62m, 9 atoms in the primitive cell, 15.31 Å³ per atom, 16.73 g/cm³", "Neighbours: Pt1 has 5 Ge (1 at 2.55 and 4 at 2.74 Å) and 6 Pt (2 at 2.88 and 4 at 2.90 Å). Pt2 has 4 Ge (2 at 2.43 and 2 at 2.58 Å) and 6 Pt (2 at 2.88 and 4 at 2.90 Å). Ge1 has 9 Pt (3 at 2.55 and 6 at 2.58 Å) [tricapped trigonal prism]. Ge2 has 9 Pt (3 at 2.43 and 6 at 2.74 Å). The shortest Ge–Ge distance is 3.56 Å.", "Formation energy: −0.436 eV per atom, from fcc Pt (space group Fm-3m, ferromagnetic in the lowest state that our search found in r²SCANh, unlike the real metal) and Ge (space group Fd-3m).", "Magnetism: no moments. No lower state with moments came from a search in r²SCAN, or from a start with high spins in r²SCANh.", "r²SCAN had relaxed the crystal to 15.48 Å³ per atom.", "Band gap (r²SCANh): none, so it is a metal."]}, "run_times": {"this_calculation": ["r²SCAN single point, 6 runs (9 atoms): from 9 s (270 k-points, light settings) to 31 s (896 k-points) on 4 vCPUs, summing to 1.7 min.", "r²SCAN single point (9 atoms, 270 k-points, spin-polarised, light settings): 6 s on 16 vCPUs (AMD EPYC).", "r²SCAN relaxation (9 atoms, 396 k-points, 5 steps): 20 s on 4 vCPUs (Intel Xeon Platinum 8488C).", "r²SCANh single point, 3 runs (9 atoms, 112 k-points): from 59 s to 2.5 min (spin-polarised) on 16 vCPUs, summing to 5.1 min.", "r²SCANh relaxation (9 atoms, 112 k-points, 6 steps): 4.2 min on 16 vCPUs (AMD EPYC).", "Together these used 2.6 vCPU-hours."]}}